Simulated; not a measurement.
{"formula": "YSc", "space_group": "C2/m", "property": "magnetic ground state among collinear orders", "method": {"name": "r²SCAN", "program": "dft", "known_error": "On metals with no moment on V to Ni or in an f shell in our tests, it told rightly whether a magnet has a net moment or is an antiferromagnet in 4 of 7, gave moments to 7 of 18 that have no magnetic order, and made weak magnets' moments several times too large. Its competing phases and elements may have used any of our builds. Put on one zero, their energies agreed within 0.13 meV per atom in nine of ten, but about one magnetic run in fifty ended in another state."}, "notes": ["The moments are spins alone, and a site's is that within a sphere whose radius is about 0.4 of its atom's shortest bond.", "r²SCAN can give a metal moments that are too large, or that the real one lacks, and can choose the wrong order."], "caution": "Some of these results are doubtful; see the notes after them.", "values": {"magnetic_order": "antiferromagnetic", "kind_of_order_is_decided_in_this_method": false, "net_moment_μB_per_formula_unit": 0.0, "site_moments_μB": {"Y": [0.18, -0.18], "Sc": [0.24, -0.24]}, "list_of_orders": [{"order": "parallel spins (0.3 μB on Y and 0.5 μB on Sc)", "energy_meV_per_magnetic_atom": 0}, {"order": "spins opposed in none of the Sc–Sc pairs at 3.35 Å, all of the Y–Y pairs at 3.42 Å, 2/5 of the Sc–Y pairs at 3.44 Å and none of the Y–Y pairs at 3.52 Å (0.3 μB on Y and 0.3 μB on Sc)", "energy_meV_per_magnetic_atom": 1.1}, {"order": "spins opposed in all of the Sc–Sc pairs at 3.35 Å, none of the Y–Y pairs at 3.42 Å, 1/5 of the Sc–Y pairs at 3.44 Å and all of the Y–Y pairs at 3.52 Å (0.4 μB on Sc)", "energy_meV_per_magnetic_atom": 3.3}, {"order": "the ground state's order (spins opposed in all of the Sc–Sc pairs at 3.35 Å, none of the Y–Y pairs at 3.42 Å, 2/5 of the Sc–Y pairs at 3.44 Å and none of the Y–Y pairs at 3.52 Å)", "energy_meV_per_magnetic_atom": 3.7}]}, "structure": {"cell": {"a": 12.41, "b": 3.527, "c": 5.937, "beta": 116.61}, "sites": [["Y", "4i", 0.1159, 0, 0.2977], ["Sc", "4i", 0.3629, 0, 0.1883]], "relaxed_in": "r²SCAN", "starting_structure": "a calculated one from the Alexandria database"}, "ground_state": {"method": "r²SCAN", "program": "dft", "energy_above_hull_meV_per_atom": 39}, "notes_on_the_results": {"notes": ["By their coarse meshes of k-points, the list's energies can be several meV off.", "Another structure of this formula, one from Alexandria in space group Pmma, lies 9 meV per atom below the crystal.", "The magnetic order is undecided, since the lowest states are too close to rank with confidence. One of them has a net moment of 1.3 μB per formula unit, and the values are for another. Spins are opposed in all of the Sc–Sc pairs at 3.22 Å and in 2/3 of the Sc–Y pairs at 3.40 Å.", "This is the lowest state found from 28 collinear starts. The list's distances and energies, per Y or Sc atom, are from rougher runs with fewer k-points, on the structure relaxed from parallel spins. With the two compared states relaxed and with the full k-points, this state lies 3.8 meV per Y or Sc atom below parallel spins. The list leaves out further states, from +6.0 up."]}}